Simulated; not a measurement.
{"formula": "LiB13C2", "space_group": "Imma", "property": "point defect", "of": {"defect": "N on C's site"}, "method": {"name": "r²SCAN supercell at one k-point, searched from several starting structures in PBEsol, corrected for its size, and set against HSE06's band edges", "program": "VASP 6.6.1, with our DFT code for the band edges and the permittivity, and pydefect 0.10.1 for the correction"}, "notes": ["Charges from +1 to −1 were calculated, in a supercell of 128 atoms whose images lie 9.8 Å apart. There, at one mean-value k-point, away from Γ, VASP relaxed twelve defect structures with PBEsol, and then, with r²SCAN, the best at each charge that the defect held. A relaxation stops, often at its first step in the second functional, once it is predicted to gain under 4 meV more in the first or 8 meV in the second, and that gain is counted. One that runs out of steps may have up to 50 meV left. The size correction (after Kumagai and Oba) uses a static permittivity of 9.3 to 19.3 by axis.", "The remaining notes are on the crystal's structure and ground state.", "The gap in r²SCAN is typically 20 to 30% too narrow, by our tests."], "caution": "Some of these results are doubtful; see the notes after them.", "values": {"host_band_gap_eV": 3.39, "stable_charges": null, "transition_levels": [{"charges": "+1/0", "above_valence_band_eV": null, "below_conduction_band_eV": null}], "formation_energy_with_fermi_level_at_valence_band_top_eV": {"+1": -0.93, "0": null}, "formation_energy_with_fermi_level_in_mid_gap_eV": 0.76, "growth_for_these_energies": {"favours_the_defect": "most", "chemical_potentials_from_elements_at_0_K_eV": {"N": -2.75, "C": -0.92}, "in_equilibrium_with": ["solid LiB₆C from the Materials Project", "solid LiB₁₅ (structure by analogy)", "solid BN from the Materials Project"]}}, "structure": {"cell": {"a": 5.664, "b": 10.81, "c": 8.028}, "sites": [["Li", "4e", 0, 0.25, 0.1962], ["B", "4e", 0, 0.25, 0.8641], ["B", "8h", 0, 0.0738, 0.6772], ["B", "8h", 0, 0.1667, 0.4878], ["B", "16j", 0.1604, 0.0689, 0.3408], ["B", "16j", 0.2469, 0.0717, 0.9485], ["C", "8h", 0, 0.1193, 0.8704]], "relaxed_in": "r²SCAN", "starting_structure": "a calculated one from the Materials Project"}, "ground_state": {"method": "r²SCAN", "program": "our DFT code", "energy_above_hull_meV_per_atom": 0, "magnetic_order": "none"}, "notes_on_the_results": {"notes": ["Aligned by the mean electrostatic potential, HSE06's valence-band top lies 0.48 eV below r²SCAN's, and its conduction-band bottom 0.10 eV above r²SCAN's, whose gap is 2.81 eV with the supercell's settings. Unless it is said below, a deep level stays put while those edges move, so its depth changes by that edge's shift.", "The level (+1/0) isn't settled: at a charge of 0, the search for a trapped electron found only one that is spread over many atoms, whose depth this method can't give. Whatever that state's energy, the charges +1 and −1 cross 1.76 eV above the valence-band top and 1.63 eV below the conduction-band bottom, so the donor level is at least that deep.", "At a charge of +1, it has 4 B at 1.38 to 1.63 Å, where C had 4 B at 1.41 to 1.63 Å. At a charge of −1, it has 4 B at 1.54 to 1.62 Å, where C had 4 B at 1.41 to 1.63 Å, and one Li atom has moved 1.0 Å off its site.", "These further numbers aren't settled. A state at a charge of 0 isn't counted, since a carrier might trap itself more deeply. If it is counted, then by r²SCAN's own states, at +1, 0 and −1, the metastable (+1/0) lies 1.05 eV below the conduction-band bottom.", "Whether a charge more negative than 0 is stable isn't known, since that turns on an energy that this method can't give.", "These numbers aren't settled, and are only for information. The charges that came out stable are +1 and −1. With the Fermi level at the valence-band top, the formation energy came out at 2.38 eV or less at a charge of 0 and 2.59 eV at −1. A bound isn't a run's energy, but that of the next charge with a weakly bound carrier added. Counted from the valence-band top, the runs put the level (+1/−1) at 1.76 eV.", "N₂ is taken as no richer than at 1000 K and 1 bar, and all else is at 0 K. With the Fermi level less than 0.93 eV above the valence-band top its energy is below zero, so it would form until it had pushed the Fermi level back.", "Only the nearest neighbours are listed, so longer bonds may be left out. HSE06 often makes so wide a gap too narrow, by a few tenths of an eV or, in the widest, by over 2 eV, so levels may lie further from one edge or both than is given, and one just inside the true gap may be missed. The edges' error also passes into the formation energies of charged states, and of those with a shallow or localised carrier."], "on_the_method": {"known_error": "Twenty donors' levels were 0.15 eV from measured ones on average, but the seven deeper than 0.1 eV were 0.4 off and the worst 1.4; formation energies were 0.5 eV off for Schottky and Frenkel pairs, nearly all in halides, and a like calculation of neutral oxygen vacancies was 0.8 eV off."}}, "run_times": {"this_property": ["Our DFT code, r²SCAN single point (32 atoms, 45 k-points): 7 s on 4 vCPUs (Intel Xeon).", "Our DFT code, HSE06 single point with band energies (32 atoms, 45 k-points, bands at 4 k-points): 1.7 min on 16 vCPUs (AMD EPYC).", "Our DFT code, r²SCAN single point with band energies (32 atoms, 75 k-points, bands at 4 k-points): 9 s on 4 vCPUs (Intel Xeon).", "Our DFT code, r²SCAN DFPT Γ-point phonons, permittivity and Born charges with their ground state (32 atoms, 45 k-points, further k-points of its own for the field's response): 51 s on 16 vCPUs (AMD EPYC).", "Our DFT code, r²SCAN DFPT Γ-point phonons with their ground state (32 atoms, 160 k-points): 94 s on 16 vCPUs (AMD EPYC).", "pydefect, finite-size charge corrections, 11 runs: 2 to 3 s each on 4 vCPUs, summing to 30 s.", "Its runs, timed or not, include those on the perfect crystal, and any on an element, but not those behind its hull of competing phases."]}}